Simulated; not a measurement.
{"formula": "Ti3CoZn", "space_group": "P2_1/m", "property": "orbital make-up of the electronic states", "method": {"name": "r²SCAN, with Löwdin's projections of the states", "program": "our DFT code", "known_error": "In our tests on 61 crystals, our DFT code and VASP agreed within 0.05 eV on a centre and 1 point on a share nine times in ten, but another choice of orbitals often changes a share by 10 to 60% of itself, and typically moves a centre by 0.1 eV, or by 0.3 for an early metal's d and 0.7 for a metal's p."}, "notes": ["Our DFT code projects the states on free atoms' orbitals, made orthogonal by Löwdin's method, and our own script averages over energy, so counts and shares are approximate.", "A shell's centre is the mean energy of the middle 80% of its filled states, over all its element's atoms, and its marks are the means around their 10% and 90% points. Its count includes its share of the bonds, so a formally empty shell has one too.", "In our tests against measurement (in arXiv:1505.05245 and arXiv:2007.11150), r²SCAN put the d states of Zn and Cd 1.6 to 3.2 eV too high.", "Energies are from the Fermi level, and states are counted down to −12 eV, or −17 for Ti 3d and Zn 3d. A shell may have gaps between its marks, so its centre is a mean and needn't be a level. Weight in a distant band can pull a mark far out, and the centre too.", "Densities of states are of both spins, and are converged to about 5%, except beside narrow peaks and in dips. Those at the Fermi level are averaged over about 0.1 eV, so beside a steep edge they take in its tail.", "The rest of the states lies in shells that aren't named, such as most elements' outer s, or in no orbital, as between the atoms. Most metals' empty p shells aren't projected on, so their neighbours' counts and shares take in part of that weight.", "The remaining notes are on the crystal's structure and ground state.", "r²SCAN puts the magnetic metals Cr, Fe and Co too low in energy beside many of their compounds, so one that has been made can seem unstable, most of all where that element is among its competing phases.", "r²SCAN can give a metal moments that are too large, or that the real one lacks, and can choose the wrong order."], "structure": {"cell": {"a": 6.526, "b": 3.005, "c": 7.949, "beta": 101.27}, "sites": [["Ti", "2e", 0.1349, 0.25, 0.1323], ["Ti", "2e", 0.6709, 0.25, 0.0894], ["Ti", "2e", 0.8002, 0.25, 0.4953], ["Co", "2e", 0.1081, 0.25, 0.7202], ["Zn", "2e", 0.5239, 0.25, 0.7085]], "relaxed_in": "r²SCAN", "starting_structure": "a calculated one from the Alexandria database"}, "values": {"filled_shells": {"Ti 3d": {"electrons_per_atom": 3.0, "centre_eV": -1.59, "lower_mark_eV": -3.6, "upper_mark_eV": -0.3}, "Co 3d": {"electrons_per_atom": 7.9, "centre_eV": -2.49, "lower_mark_eV": -3.4, "upper_mark_eV": -1.3}, "Zn 3d": {"electrons_per_atom": 9.9, "centre_eV": -7.33, "lower_mark_eV": -7.5, "upper_mark_eV": -7.2}}, "states_at_the_fermi_level_per_eV_per_atom": 0.63, "mean_states_per_eV_per_atom_in_ranges_from_the_fermi_level": {"−1.5 to 0 eV": 0.94, "−0.3 to 0 eV": 0.74, "0 to 0.3 eV": 0.72, "0 to 1.5 eV": 1.17}, "shares_at_the_fermi_level_percent": {"Ti 3d": 72, "Co 3d": 10, "the rest": 18}, "states_at_the_fermi_level_per_eV_per_atom_of_its_element": {"Ti 3d": 0.75, "Co 3d": 0.32, "Zn 3d": 0.01}}, "ground_state": {"method": "r²SCAN", "program": "our DFT code", "energy_above_hull_meV_per_atom": 134, "magnetic_order": "antiferromagnetic"}, "notes_on_the_results": {"notes": ["Within 1.5 eV of the Fermi level the density of states, per eV and atom and averaged over about 0.1 eV, is highest (1.49) at +1.30 eV. Within 1.5 eV of the Fermi level it is lowest (0.62) at +0.05 eV."]}, "run_times": {"this_property": ["Our DFT code, r²SCAN single point with density of states (20 atoms, 192 k-points, 1,056-point k-mesh for the density of states, spin-polarised): 2.4 min on 16 vCPUs (AMD EPYC)."]}}